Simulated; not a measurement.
{"formula": "Na3HoSc2Se6", "space_group": "C2/m", "property": "relaxed structure and formation energy", "method": {"name": "r²SCAN", "program": "our DFT code", "known_error": "On compounds of trivalent lanthanides with 4f in the core in our tests, it missed measured volumes by 1.5% and five formation enthalpies by 0.1 eV per atom on average. Its competing phases and elements may have used any of our builds. Put on one zero, their energies agreed within 0.13 meV per atom in nine of ten, but about one magnetic run in fifty ended in another state."}, "notes": ["A learned potential took the relaxation's first steps, and DFT finished it. No distortion of lower symmetry was looked for, except any that an order of spins or orbitals brings, so the crystal may be unstable against one.", "The hull is built from a list of measured and predicted phases of these elements, in the same method. Most of those were relaxed by a learned potential and then loosely by DFT, which in a few left the potential's cell as it was.", "A label such as Na1 counts that element's sites, in the structure's order.", "The formation energy is relative to bcc Na, hcp Ho (taken without spin, though weak 5d moments would lower that metal by about 20 meV per atom in r²SCAN with 4f frozen), hcp Sc (ferromagnetic in r²SCAN, unlike the real metal; the moments lower that metal by about 40 meV per Sc atom) and trigonal Se.", "Our list of phases has no other structure of this formula, so none was compared.", "Ho is calculated as trivalent, with its 4f electrons held in the core, so their moment and levels are left out. Its PAW file is pslibrary's, regenerated with an added f projector that was set by agreement with VASP.", "Holding 4f in the core leaves false steps in formation energy from one lanthanide to the next. The energy above the hull mostly cancels these steps. A frozen 4f shell overstates the lanthanides' contraction. In our r²SCAN tests against measured cells, insulators' volumes were typically 2% too large with Pr or Nd and 1 to 2% too small with Dy to Tm, against 0.5% too large with Y, La or Lu.", "The gap in r²SCAN is typically 20 to 30% too narrow, by our tests."], "values": {"formation_energy_eV_per_atom": -1.888, "energy_above_hull_meV_per_atom": 5, "band_gap_eV": 1.82, "gap_is_direct": false, "least_direct_gap_eV": 2.38, "density_g_per_cm3": 4.65, "volume_Å3_per_atom": 23.74, "magnetic_order_without_4f_moments": "none", "dimensions_of_bonding": 3, "is_polar": false, "nearest_neighbours_Å": {"Sc–Se": 2.74, "Ho–Se": 2.83, "Na–Se": 2.94}, "neighbours": {"Na1": "6 Se (2 at 2.94 and 4 at 3.02 Å) [NaSe₆ octahedron, angles 82 to 98°]", "Na2": "6 Se (2 at 2.95, 2 at 3.00 and 2 at 3.02 Å) [NaSe₆ octahedron, angles 82 to 98°]", "Ho": "6 Se at 2.83 Å [HoSe₆ octahedron, angles 87 to 93°]", "Sc": "6 Se at 2.74 Å [ScSe₆ octahedron]", "Se1": "2 Sc at 2.74 Å, 1 Ho at 2.83 Å and 3 Na (1 at 2.94 and 2 at 3.00 Å)", "Se2": "2 Sc at 2.74 Å, 1 Ho at 2.83 Å and 3 Na (1 at 2.95 and 2 at 3.02 Å)"}, "shortest_distances_of_other_pairs_Å": {"Na–Na": 3.94, "Sc–Sc": 3.98, "Ho–Sc": 3.98}, "lowest_mixture_of_other_formulas": [{"formula": "NaScSe2", "space_group": "R-3m", "share_of_atoms": 0.667, "formation_energy_eV_per_atom": -1.843, "structure_is_by_analogy": true}, {"formula": "NaHoSe2", "space_group": "R-3m", "share_of_atoms": 0.333, "formation_energy_eV_per_atom": -1.995, "structure_is_from": "the Materials Project"}], "energy_above_that_mixture_meV_per_atom": 5}, "structure": {"cell": {"a": 6.907, "b": 11.966, "c": 7.268, "beta": 108.5}, "sites": [["Na", "2a", 0, 0, 0], ["Na", "4g", 0, 0.3354, 0], ["Ho", "2d", 0, 0.5, 0.5], ["Sc", "4h", 0, 0.167, 0.5], ["Se", "4i", 0.2305, 0, 0.723], ["Se", "8j", 0.2464, 0.3281, 0.7228]], "relaxed_in": "r²SCAN", "before_relaxation": {"source": "a calculated one from the Alexandria database", "space_group": "C2/m", "cell": {"a": 6.938, "b": 12.019, "c": 7.349, "beta": 108.38}, "sites": [["Na", "2a", 0, 0, 0], ["Na", "4g", 0, 0.3353, 0], ["Ho", "2d", 0, 0.5, 0.5], ["Sc", "4h", 0, 0.1671, 0.5], ["Se", "4i", 0.2296, 0, 0.7219], ["Se", "8j", 0.2463, 0.3278, 0.7216]]}}, "notes_on_the_results": {"notes": ["Through its 6 Se, each Na shares edges with 6 Na, 2 Ho and 4 Sc, and corners with 2 Ho and 4 Sc. Through its 6 Se, Ho shares edges with 6 Na and 6 Sc, and corners with 6 Na. Through its 6 Se, Sc shares edges with 6 Na, 3 Ho and 3 Sc, and corners with 6 Na.", "No moments survive from a start with parallel spins.", "The band gap is indirect, from Γ to the zone-boundary point k = (0, 1, 0). The least direct gap lies at a point near k = (0.01, 0.75, 0). Here k is in the reciprocal axes of the conventional cell."]}, "run_times": {"relaxation_and_ground_state": ["The learned potential PET-OMat, first guess at the structure, which DFT may not use (12 atoms): 12 s on 4 vCPUs (AMD EPYC).", "Our DFT code, r²SCAN single point (12 atoms, 36 k-points, spin-polarised): 8 s on 4 vCPUs (AMD EPYC).", "Our DFT code, r²SCAN single point (12 atoms, 180 k-points): 8 s on 16 vCPUs (Intel Xeon).", "Our DFT code, r²SCAN relaxation (12 atoms, 36 k-points, 5 steps): 9 s on 4 vCPUs (AMD EPYC).", "Our DFT code, r²SCAN single point with band energies (12 atoms, 36 k-points, bands at 64 k-points): 10 s on 16 vCPUs (Intel Xeon).", "Our DFT code, r²SCAN single point with band energies, 2 runs (12 atoms, 36 k-points): 6 s (bands at 15 k-points) and 8 s (bands at 32 k-points) on 4 vCPUs (AMD EPYC).", "Together these used 7.7 vCPU-minutes."]}}